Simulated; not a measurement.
{"formula": "TlLa3S6", "space_group": "Cmc2_1", "property": "Bader charges", "method": {"name": "r²SCAN+rVV10, with Bader's analysis of the density", "program": "our DFT code", "known_error": "In our tests on over 100 crystals, our DFT code's and VASP's mean charges of an element differed by 0.01 e in the median, and by about 0.3 e at most, in perchlorates, where our DFT code's match a calculation with all the electrons."}, "notes": ["Sites are numbered by element in the order of the structure's list, and are given only where an element's atoms differ by 0.05 e or more.", "A Bader charge is not an oxidation state: in a salt it's usually smaller, and in an alloy it also counts how the atoms share the space.", "Our own script averages the atoms' charges, and gives any maximum of the density on a bond between two like atoms of a non-metal or metalloid to those atoms.", "The values leave out spin–orbit coupling.", "The remaining notes are on the crystal's structure and ground state.", "The gap in r²SCAN+rVV10 is typically 20 to 30% too narrow, by our tests."], "values": {"mean_charges_e": {"Tl": 0.92, "La": 1.95, "S": -1.13}, "charges_of_unlike_sites_e": {"S1": -1.11, "S2": -1.0, "S3": -1.25, "S4": -1.07}, "mean_basin_volumes_Å3": {"Tl": 24.4, "La": 21.2, "S": 30.2}}, "structure": {"cell": {"a": 11.193, "b": 13.984, "c": 6.878}, "sites": [["Tl", "4a", 0, 0.1969, 0], ["La", "4a", 0, 0.4005, 0.3913], ["La", "8b", 0.1873, 0.0999, 0.4695], ["S", "4a", 0, 0.0312, 0.1679], ["S", "4a", 0, 0.2206, 0.6419], ["S", "8b", 0.1611, 0.4743, 0.6796], ["S", "8b", 0.1713, 0.2675, 0.1994]], "relaxed_in": "r²SCAN+rVV10", "starting_structure": "a calculated one from the Alexandria database"}, "ground_state": {"method": "r²SCAN+rVV10", "program": "our DFT code", "energy_above_hull_meV_per_atom": 61, "magnetic_order": "none"}, "run_times": {"this_property": ["Our DFT code, r²SCAN+rVV10 single point with Bader charges (20 atoms, 90 k-points): 19 s on 16 vCPUs (Intel Xeon)."]}}